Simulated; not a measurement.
{"material": "amorphous SiO₂/largely crystalline HfO₂ with an oxide layer of 75% Ta and 25% Al", "family": "dipole layers between amorphous silica and largely crystalline hafnia", "design": {"dopant": "Al", "codopant": "Ta", "share": 75}, "added_cations_1e14_per_cm2": {"Al": 1.81, "Ta": 5.44}, "method": "Learned potentials made this structure. NEP89 quenched the two films, and PET-MAD relaxed them, and then, with every mass set to 25 u, melted the middle of the stack at 5000 K, held it at 3200 K for 4.5 ps, cooled it to 1400 K in 9 ps and then to 100 K, and relaxed it. r²SCAN at 500 eV (PAW, Γ point, dipole correction) then relaxed it for up to 12 steps, towards 0.12 eV/Å. Atoms tagged 0 stayed where the potentials put them, and those tagged 2 moved as one body. The undoped stacks' and crystalline oxides' values were calculated beforehand in the DFT code, with the same PAW files. A threshold shift is the vacuum step of a blank, which is the same stack with a layer of HfO₂, less this stack's.", "check_against_measurements": "This method missed its check: for six elements, differences between mean shifts were 0.32 V off, where 0.25 was allowed and predicting no change gives 0.44. That supports a large change's direction, and not its size. The other quantities are unchecked. Measured with Al alone, in other stacks: +40 mV for each 10¹⁴/cm² (Suarez-Segovia et al., IEEE Electron Device Letters), and +0.12 V for 0.56 nm of its oxide (Zheng et al., IEEE Transactions on Electron Devices, 2022).", "limits": "There is no silicon channel, gate metal or fixed charge, and the layer was put at the interface by hand. The potentials have no explicit long-range electrostatics. PET-MAD's energies favour large dipoles more than r²SCAN's do, so it probably exaggerates differences between layers. The slab's free faces can set its gap. The melt's height is fixed by an assumed volume for each oxide, which the added thickness mostly repeats.", "note": "This is one small glass. Its step scatters from glass to glass by 0.6 to 1.2 V, depending on the layer, so only the mean of many is a prediction. A state's shares are as the DFT code divides it among the atoms, and another division would give other shares.", "zero_of_the_shifts": "The blank only adds HfO₂ to HfO₂, which should shift nothing, yet its vacuum step lies 0.26 ± 0.05 V from that of the stack with no layer, for an unknown cause. So the zero of these shifts is unsure by about that much, and those from the blank were mostly more negative than the measured ones.", "threshold_shift_of_all_cells_V": {"mean": 0.017, "standard_error": 0.079, "cells": 126, "mean_from_the_stack_with_no_layer": 0.278}, "r2SCAN": {"vacuum_step_hafnia_less_silica_eV": -1.534, "slab_gap_eV": 4.228, "highest_filled_state_shares": {"O": 0.96, "Si": 0.0, "Hf": 0.03, "Ta": 0.01, "Al": 0.0}, "lowest_empty_state_shares": {"O": 0.35, "Si": 0.0, "Hf": 0.19, "Ta": 0.46, "Al": 0.01}, "threshold_shift_V": -0.11, "largest_force_left_eV_per_angstrom": 0.079, "dopants": {"Al": {"effective_coordination_number": 4.02, "oxygen_bond_angstrom": 1.799, "share_of_its_oxygens_on_Si": 0.0, "share_of_its_oxygens_on_Hf": 0.88}, "Ta": {"effective_coordination_number": 4.57, "oxygen_bond_angstrom": 1.915, "share_of_its_oxygens_on_Si": 0.14, "share_of_its_oxygens_on_Hf": 0.75}}, "Si_O_Si_bridges": 45, "oxygens_on_one_Si": 6, "O_O_bonds": 0}, "structure_from_the_learned_potentials": {"cell_angstrom": [10.5, 10.5, 30.0], "elements": "O O O O O O Si Si Si O O O Si O Si Si Si Si O O O O O Si O O O Si O O Si O O O Si O O O Si O O Si O O O O O Si Si O Si O O O O O Si O O Si O Si O Si Si Si O O Si O O O O Hf Hf O Hf Hf O O Hf O O O Hf O O O O O O O Hf O Hf O O O O O Hf Hf O O O Hf Hf Hf O Hf O Hf O O O Hf O Hf O O O O O Hf O O O O O Hf O O Hf O Hf O O O Hf O O Hf Hf O O O O O Ta Al O Ta O O Ta O O O O O Ta O Ta O Ta Al O O O O", "tags": "11001100000011010001100001110101101101101100000100001011100001010101011112222112122221212122212121222122211211112112121221211112221211111111221211111111111111111111111111", "positions_angstrom": [[0.408, 5.553, 12.376], [2.815, 5.47, 11.047], [2.245, 6.961, 6.232], [9.739, 0.756, 5.446], [1.042, 1.04, 11.462], [6.943, 9.968, 10.418], [4.377, 3.445, 7.014], [8.325, 4.834, 6.794], [2.793, 5.748, 7.161], [3.972, 4.904, 6.381], [1.731, 2.239, 9.084], [9.006, 8.667, 5.773], [3.62, 0.238, 13.853], [3.59, 9.402, 12.916], [6.05, 4.673, 9.022], [7.827, 0.198, 11.543], [5.438, 9.182, 6.85], [8.047, 7.608, 6.57], [8.058, 1.578, 7.216], [3.052, 2.743, 11.159], [4.006, 7.701, 10.991], [2.16, 9.079, 7.983], [0.265, 2.458, 7.022], [9.608, 6.411, 8.805], [4.755, 3.789, 8.574], [7.189, 3.928, 9.87], [5.108, 7.272, 13.522], [0.395, 10.046, 11.566], [3.973, 8.956, 6.175], [8.508, 4.12, 12.026], [6.451, 1.424, 7.094], [8.006, 1.749, 11.175], [2.29, 4.339, 13.628], [10.213, 9.863, 7.653], [9.91, 4.728, 11.393], [0.366, 3.511, 10.867], [1.187, 9.284, 5.575], [5.38, 5.847, 9.902], [4.431, 1.994, 11.573], [9.506, 5.06, 7.907], [9.476, 5.872, 10.312], [2.038, 5.508, 12.533], [5.422, 9.258, 8.493], [1.712, 4.614, 7.632], [3.032, 2.526, 6.9], [6.487, 8.022, 6.444], [5.645, 2.652, 6.382], [3.828, 6.358, 10.064], [9.346, 2.083, 6.356], [3.34, 6.514, 8.473], [2.411, 8.58, 6.447], [6.914, 4.845, 7.641], [7.169, 0.01, 13.03], [8.411, 7.38, 8.179], [0.718, 9.379, 10.135], [9.276, 10.033, 11.663], [1.534, 2.383, 10.678], [0.404, 7.352, 8.576], [8.251, 6.157, 5.857], [1.647, 2.975, 7.655], [6.047, 0.08, 6.29], [3.915, 7.853, 12.621], [5.942, 1.275, 8.627], [7.334, 3.207, 11.288], [10.173, 9.781, 6.032], [5.67, 10.484, 9.557], [8.738, 3.546, 5.872], [4.636, 0.655, 10.633], [0.667, 8.96, 8.597], [5.761, 2.966, 11.722], [0.84, 9.142, 12.831], [4.172, 1.509, 13.069], [0.277, 3.851, 18.679], [2.059, 4.458, 23.022], [9.056, 4.452, 23.028], [0.307, 0.317, 22.73], [0.312, 7.042, 24.123], [7.369, 8.7, 20.342], [5.544, 9.498, 20.948], [7.31, 5.568, 22.743], [9.031, 6.614, 15.673], [7.31, 0.318, 22.737], [5.561, 5.898, 24.554], [0.291, 3.039, 22.539], [3.808, 1.789, 24.123], [9.085, 4.196, 20.923], [2.057, 0.649, 24.54], [5.491, 4.382, 20.887], [5.556, 3.086, 24.508], [2.008, 3.937, 20.744], [2.067, 8.342, 24.486], [3.826, 8.291, 22.535], [0.303, 1.79, 24.122], [9.412, 1.773, 17.051], [3.817, 7.044, 24.123], [7.616, 9.998, 18.824], [9.062, 8.339, 24.5], [7.311, 5.835, 14.945], [2.063, 5.902, 24.546], [2.05, 3.089, 24.489], [5.562, 9.704, 23.019], [0.111, 8.25, 20.384], [9.058, 0.644, 24.548], [3.811, 0.318, 22.728], [5.567, 8.34, 24.498], [7.248, 3.154, 20.337], [4.436, 9.473, 16.662], [5.562, 4.453, 23.031], [2.238, 5.092, 16.996], [4.061, 2.752, 20.518], [9.663, 0.875, 14.233], [5.453, 5.525, 19.008], [5.553, 0.644, 24.546], [1.906, 0.492, 17.189], [3.551, 1.436, 19.064], [7.306, 1.79, 24.13], [3.519, 6.402, 19.676], [9.058, 9.703, 23.021], [2.141, 9.174, 20.81], [9.065, 5.896, 24.552], [3.816, 3.04, 22.542], [9.146, 9.56, 20.971], [3.814, 5.566, 22.738], [2.135, 5.088, 19.021], [8.723, 1.938, 19.618], [0.517, 9.325, 18.799], [5.49, 5.804, 17.114], [9.049, 3.087, 24.506], [7.304, 3.037, 22.545], [2.06, 9.708, 23.015], [0.641, 6.412, 19.457], [0.308, 5.565, 22.737], [4.043, 8.268, 20.364], [5.757, 1.849, 20.672], [0.012, 2.77, 20.407], [8.795, 7.208, 20.16], [2.831, 8.492, 15.652], [8.806, 7.198, 17.5], [0.661, 0.949, 15.624], [5.893, 7.372, 19.7], [0.306, 8.289, 22.537], [7.314, 7.044, 24.13], [9.194, 5.734, 18.774], [7.316, 8.288, 22.54], [7.39, 4.882, 19.113], [7.635, 0.181, 16.074], [3.561, 9.194, 18.618], [4.606, 0.054, 15.072], [7.624, 1.032, 17.827], [10.212, 3.364, 17.019], [6.502, 2.577, 18.234], [5.618, 6.457, 15.288], [0.153, 9.439, 15.635], [1.001, 2.996, 15.851], [2.817, 4.064, 15.547], [4.241, 5.169, 15.008], [4.046, 3.915, 18.804], [2.101, 0.52, 14.36], [0.432, 6.807, 14.979], [2.533, 7.004, 13.114], [2.016, 10.474, 18.961], [8.519, 8.271, 14.53], [1.296, 8.401, 14.595], [5.736, 8.159, 16.132], [8.335, 10.106, 14.476], [4.706, 2.094, 17.77], [5.532, 0.523, 17.465], [3.854, 2.732, 16.321], [9.369, 4.853, 16.779], [1.165, 1.205, 20.129]]}, "structure_after_r2SCAN": {"cell_angstrom": [10.5, 10.5, 30.0], "elements": "O O O O O O Si Si Si O O O Si O Si Si Si Si O O O O O Si O O O Si O O Si O O O Si O O O Si O O Si O O O O O Si Si O Si O O O O O Si O O Si O Si O Si Si Si O O Si O O O O Hf Hf O Hf Hf O O Hf O O O Hf O O O O O O O Hf O Hf O O O O O Hf Hf O O O Hf Hf Hf O Hf O Hf O O O Hf O Hf O O O O O Hf O O O O O Hf O O Hf O Hf O O O Hf O O Hf Hf O O O O O Ta Al O Ta O O Ta O O O O O Ta O Ta O Ta Al O O O O", "tags": "11001100000011010001100001110101101101101100000100001011100001010101011112222112122221212122212121222122211211112112121221211112221211111111221211111111111111111111111111", "positions_angstrom": [[0.458, 5.644, 12.392], [2.825, 5.562, 11.01], [2.245, 6.961, 6.232], [9.739, 0.756, 5.446], [1.112, 1.093, 11.449], [6.991, 9.986, 10.402], [4.377, 3.445, 7.014], [8.325, 4.834, 6.794], [2.793, 5.748, 7.161], [3.972, 4.904, 6.381], [1.731, 2.239, 9.084], [9.006, 8.667, 5.773], [3.742, 0.306, 13.811], [3.732, 9.471, 12.878], [6.05, 4.673, 9.022], [7.876, 0.253, 11.507], [5.438, 9.182, 6.85], [8.047, 7.608, 6.57], [8.058, 1.578, 7.216], [3.133, 2.812, 11.081], [4.06, 7.785, 10.905], [2.16, 9.079, 7.983], [0.265, 2.458, 7.022], [9.608, 6.411, 8.805], [4.755, 3.789, 8.574], [7.223, 3.975, 9.862], [5.277, 7.349, 13.349], [0.452, 10.108, 11.548], [3.973, 8.956, 6.175], [8.581, 4.132, 12.022], [6.451, 1.424, 7.094], [8.082, 1.784, 11.065], [2.427, 4.459, 13.554], [10.213, 9.863, 7.653], [9.978, 4.778, 11.414], [0.464, 3.586, 10.896], [1.187, 9.284, 5.575], [5.392, 5.857, 9.893], [4.49, 2.042, 11.53], [9.506, 5.06, 7.907], [9.513, 5.89, 10.318], [2.098, 5.635, 12.505], [5.422, 9.258, 8.493], [1.712, 4.614, 7.632], [3.032, 2.526, 6.9], [6.487, 8.022, 6.444], [5.645, 2.652, 6.382], [3.857, 6.411, 10.035], [9.346, 2.083, 6.356], [3.34, 6.514, 8.473], [2.411, 8.58, 6.447], [6.914, 4.845, 7.641], [7.237, 0.14, 13.006], [8.411, 7.38, 8.179], [0.705, 9.422, 10.116], [9.328, 10.09, 11.715], [1.6, 2.437, 10.673], [0.404, 7.352, 8.576], [8.251, 6.157, 5.857], [1.647, 2.975, 7.655], [6.047, 0.08, 6.29], [4.026, 7.926, 12.533], [5.942, 1.275, 8.627], [7.412, 3.234, 11.26], [10.173, 9.781, 6.032], [5.694, 10.48, 9.556], [8.738, 3.546, 5.872], [4.68, 0.664, 10.646], [0.667, 8.96, 8.597], [5.846, 2.966, 11.701], [0.954, 9.206, 12.776], [4.162, 1.623, 13.031], [0.55, 4.038, 18.512], [2.32, 4.668, 22.858], [9.317, 4.661, 22.864], [0.568, 0.526, 22.567], [0.574, 7.251, 23.96], [7.624, 8.896, 20.19], [5.803, 9.71, 20.785], [7.572, 5.777, 22.58], [9.247, 6.787, 15.529], [7.572, 0.528, 22.574], [5.823, 6.107, 24.391], [0.553, 3.248, 22.376], [4.07, 1.998, 23.96], [9.342, 4.41, 20.757], [2.318, 0.858, 24.377], [5.744, 4.594, 20.726], [5.817, 3.296, 24.344], [2.259, 4.168, 20.592], [2.329, 8.551, 24.323], [4.088, 8.5, 22.371], [0.565, 1.999, 23.959], [9.63, 1.99, 16.863], [4.078, 7.253, 23.959], [7.908, 10.191, 18.683], [9.324, 8.548, 24.337], [7.541, 5.932, 14.796], [2.324, 6.111, 24.383], [2.312, 3.298, 24.326], [5.824, 9.913, 22.855], [0.363, 8.444, 20.229], [9.32, 0.853, 24.384], [4.073, 0.528, 22.565], [5.828, 8.549, 24.334], [7.5, 3.361, 20.169], [4.755, 9.567, 16.534], [5.823, 4.662, 22.867], [2.502, 5.264, 16.842], [4.303, 2.961, 20.353], [9.832, 1.048, 14.054], [5.688, 5.745, 18.852], [5.815, 0.853, 24.382], [1.979, 0.796, 17.113], [3.833, 1.617, 18.902], [7.568, 1.999, 23.966], [3.757, 6.633, 19.522], [9.319, 9.912, 22.857], [2.403, 9.396, 20.663], [9.327, 6.106, 24.388], [4.078, 3.249, 22.378], [9.403, 9.756, 20.813], [4.076, 5.775, 22.575], [2.387, 5.309, 18.865], [8.985, 2.16, 19.441], [0.763, 9.531, 18.669], [5.655, 6.055, 16.963], [9.311, 3.296, 24.342], [7.566, 3.246, 22.381], [2.322, 9.917, 22.851], [0.877, 6.619, 19.281], [0.57, 5.774, 22.574], [4.294, 8.494, 20.2], [6.008, 2.073, 20.519], [0.275, 2.99, 20.247], [9.038, 7.408, 19.996], [3.063, 8.646, 15.627], [8.99, 7.385, 17.34], [0.755, 1.135, 15.506], [6.129, 7.606, 19.503], [0.568, 8.498, 22.374], [7.576, 7.253, 23.966], [9.431, 5.94, 18.615], [7.578, 8.497, 22.376], [7.622, 5.088, 18.942], [7.91, 0.29, 15.95], [3.803, 9.419, 18.451], [4.776, 0.21, 15.0], [7.872, 1.207, 17.669], [10.466, 3.567, 16.867], [6.744, 2.757, 18.065], [5.855, 6.569, 15.101], [0.261, 9.623, 15.556], [1.228, 3.155, 15.694], [3.058, 4.193, 15.428], [4.509, 5.237, 14.833], [4.282, 4.133, 18.662], [2.216, 0.465, 14.333], [0.675, 7.01, 14.959], [2.653, 7.112, 13.068], [2.256, 10.702, 18.822], [8.739, 8.381, 14.334], [1.506, 8.62, 14.57], [6.05, 8.319, 15.856], [8.556, 10.22, 14.329], [4.981, 2.234, 17.609], [5.825, 0.665, 17.324], [4.088, 2.854, 16.196], [9.618, 5.043, 16.631], [1.465, 1.441, 20.029]]}, "run_times": ["melt and quench of 2 cells with the learned potential PET-MAD, 64 runs (170 atoms): 2,696 to 5,265 s each on 4 vCPUs (AMD EPYC, Intel Xeon).", "r²SCAN relaxation, 128 runs (170 atoms): 122 to 1,030 s each on 16 vCPUs (AMD EPYC, Intel Xeon).", "HSE06 single point, 4 runs (170 atoms): 577 to 1,175 s each on 16 vCPUs (Intel Xeon)."]}